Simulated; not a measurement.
{"formula": "C18H15Br2NO2", "space_group": "Pc", "property": "orbital make-up of the electronic states", "method": {"name": "r²SCAN+rVV10, with Löwdin's projections of the states", "program": "our DFT code", "known_error": "In our tests on 61 crystals, our DFT code and VASP agreed within 0.05 eV on a centre and 1 point on a share nine times in ten, but another choice of orbitals often changes a share by 10 to 60% of itself, and typically moves a centre by 0.1 eV, or by 0.3 for an early metal's d and 0.7 for a metal's p."}, "notes": ["Our DFT code projects the states on free atoms' orbitals, made orthogonal by Löwdin's method, and our own script averages over energy, so counts and shares are approximate.", "A shell's centre is the mean energy of the middle 80% of its filled states, over all its element's atoms, and its marks are the means around their 10% and 90% points. Its count includes its share of the bonds, so a formally empty shell has one too.", "Energies are from the valence-band top, and states are counted down to −12 eV. A shell may have gaps between its marks, so its centre is a mean and needn't be a level. Weight in a distant band can pull a mark far out, and the centre too.", "The shares of the highest filled and the lowest empty state are means over any states that are degenerate with them. Those within 0.3 eV can differ, since a flatter band nearby can outweigh that state.", "The rest of the states lies in shells that aren't named, such as most elements' outer s, or in no orbital, as between the atoms.", "These states are calculated without spin–orbit coupling, which would split Br 4p.", "The remaining notes are on the crystal's structure and ground state.", "In a crystal of molecules, the gap in r²SCAN+rVV10 was typically 35 to 45% narrower than by G₀W₀ in our tests."], "caution": "Some of these results are doubtful; see the notes after them.", "values": {"filled_shells": {"C 2p": {"electrons_per_atom": 2.7, "centre_eV": -5.4, "lower_mark_eV": -9.6, "upper_mark_eV": -1.7}, "H 1s": {"electrons_per_atom": 0.7, "centre_eV": -6.07, "lower_mark_eV": -10.1, "upper_mark_eV": -3.7}, "O 2p": {"electrons_per_atom": 4.5, "centre_eV": -4.41, "lower_mark_eV": -8.5, "upper_mark_eV": -1.4}, "N 2p": {"electrons_per_atom": 3.7, "centre_eV": -6.15, "lower_mark_eV": -10.4, "upper_mark_eV": -1.7}, "Br 4p": {"electrons_per_atom": 5.0, "centre_eV": -2.93, "lower_mark_eV": -6.0, "upper_mark_eV": -1.5}}, "shares_within_0.3_eV_of_the_valence_band_top_percent": {"C 2p": 72, "O 2p": 14, "Br 4p": 7, "N 2p": 3, "H 1s": 2, "the rest": 2}, "shares_within_0.3_eV_of_the_conduction_band_bottom_percent": {"C 2p": 90, "H 1s": 2, "O 2p": 1, "Br 4p": 1, "the rest": 5}, "shares_of_the_highest_filled_state_percent": {"C 2p": 74, "O 2p": 13, "Br 4p": 7, "N 2p": 3, "H 1s": 2, "the rest": 2}, "shares_of_the_lowest_empty_state_percent": {"C 2p": 89, "H 1s": 2, "O 2p": 1, "Br 4p": 1, "the rest": 6}}, "structure": {"cell": {"a": 9.156, "b": 4.797, "c": 18.776, "beta": 91.98}, "sites": [["C", "2a", 0, 0.0745, 0], ["C", "2a", 0.1315, 0.0414, 0.5397], ["C", "2a", 0.1577, 0.1341, 0.7775], ["C", "2a", 0.1883, 0.0063, 0.7134], ["C", "2a", 0.2536, 0.3347, 0.805], ["C", "2a", 0.315, 0.0724, 0.6773], ["C", "2a", 0.3506, 0.0744, 0.1116], ["C", "2a", 0.3784, 0.409, 0.7697], ["C", "2a", 0.4077, 0.2778, 0.706], ["C", "2a", 0.485, 0.1716, 0.0961], ["C", "2a", 0.5188, 0.2995, 0.0245], ["C", "2a", 0.5246, 0.0894, 0.9645], ["C", "2a", 0.6147, 0.2167, 0.1415], ["C", "2a", 0.6475, 0.1729, 0.2139], ["C", "2a", 0.711, 0.3783, 0.102], ["C", "2a", 0.7714, 0.2973, 0.2438], ["C", "2a", 0.8392, 0.4903, 0.1314], ["C", "2a", 0.8682, 0.4511, 0.2039], ["H", "2a", 0.0028, -0.0055, 0.4447], ["H", "2a", 0.061, 0.0767, 0.8058], ["H", "2a", 0.1141, 0.1506, 0.1917], ["H", "2a", 0.2128, 0.3512, 0.055], ["H", "2a", 0.4165, 0.0006, 0.4542], ["H", "2a", 0.4512, 0.433, 0.2917], ["H", "2a", 0.4441, 0.4704, 0.0102], ["H", "2a", 0.5048, 0.3347, 0.6781], ["H", "2a", 0.5596, 0.191, 0.916], ["H", "2a", 0.5765, 0.0535, 0.247], ["H", "2a", 0.6011, 0.0778, 0.4788], ["H", "2a", 0.9138, 0.3917, 0.5995], ["H", "2a", 0.9018, 0.0136, 0.5225], ["H", "2a", 0.9647, 0.4573, 0.7292], ["H", "2a", 0.9945, 0.3009, 1.0013], ["O", "2a", 0.1475, 0.2955, 0.548], ["O", "2a", 0.6631, 0.4268, 0.0345], ["N", "2a", 0.231, 0.1447, 0.0651], ["Br", "2a", 0.2139, 0.5129, 0.8924], ["Br", "2a", 0.8044, 0.2689, 0.3442]], "relaxed_in": "r²SCAN+rVV10", "starting_structure": "a measured one from the Crystallography Open Database"}, "ground_state": {"method": "r²SCAN+rVV10", "program": "our DFT code", "energy_above_hull_meV_per_atom": 240, "magnetic_order": "none"}, "notes_on_the_results": {"notes": ["What a shell has below the lowest energy that is counted, as in the 2s bands of N, O and F, is left out, so its count can be short. That limit may run through a band here, so the marks and centres of H 1s and N 2p may depend on it.", "The remaining notes are on the crystal's structure and ground state.", "Its volume ends 5% smaller than in the measured structure from which it began. The calculation leaves out thermal and zero-point expansion."]}, "run_times": {"this_property": ["Our DFT code, r²SCAN+rVV10 single point with density of states (76 atoms, 54 k-points, 216-point k-mesh for the density of states): 8.6 min on 16 vCPUs (Intel Xeon)."]}}